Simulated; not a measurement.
{"formula": "BaCdPH", "space_group": "R-3m", "property": "Bader charges", "method": {"name": "r²SCAN, with Bader's analysis of the density", "program": "our DFT code", "known_error": "In our tests on over 100 crystals, our DFT code's and VASP's mean charges of an element differed by 0.01 e in the median, and by about 0.3 e at most, in perchlorates, where our DFT code's match a calculation with all the electrons."}, "notes": ["Sites are numbered by element in the order of the structure's list, and are given only where an element's atoms differ by 0.05 e or more.", "A Bader charge is not an oxidation state: in a salt it's usually smaller, and in an alloy it also counts how the atoms share the space.", "Our own script averages the atoms' charges, and gives any maximum of the density on a bond between two like atoms of a non-metal or metalloid to those atoms."], "structure": {"cell": {"a": 4.455, "c": 32.524}, "sites": [["Ba", "3a", 0, 0, 0], ["Ba", "3b", 0, 0, 0.5], ["Cd", "6c", 0, 0, 0.2504], ["P", "6c", 0, 0, 0.1034], ["H", "6c", 0, 0, 0.3096]], "relaxed_in": "r²SCAN", "starting_structure": "a calculated one from the Alexandria database"}, "values": {"mean_charges_e": {"Ba": 1.4, "Cd": 0.49, "P": -1.3, "H": -0.58}, "charges_of_unlike_sites_e": {"Ba1": 1.43, "Ba2": 1.36}, "mean_basin_volumes_Å3": {"Ba": 27.1, "Cd": 23.3, "P": 31.7, "H": 11.2}}, "ground_state": {"method": "r²SCAN", "program": "our DFT code", "energy_above_hull_meV_per_atom": 0, "magnetic_order": "none"}, "notes_on_the_results": {"notes": ["The remaining notes are on the crystal's structure and ground state.", "At its size, the gap in r²SCAN is typically 20 to 40% too narrow, by our tests, and can be under half the real one."]}, "run_times": {"this_property": ["Our DFT code, r²SCAN single point with Bader charges (8 atoms, 338 k-points): 21 s on 4 vCPUs (AMD EPYC)."]}}